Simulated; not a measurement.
{"subject": "Diffusion of one Sn adatom on bare NiSi(010), in the setting Pnma, whose b is the shortest axis", "series": ["Adatoms on bare NiSi(010), in the setting Pnma, whose b is the shortest axis, in which the adatom changes", "Sn adatoms on bare faces of compounds and semiconductors, in which the substrate changes"], "substrate": "The cell has Ni₄₀Si₄₀ and one adatom, in 10.18 × 11.09 Å at 90°, and is 22.1 Å high. The slab was cut from the bulk crystal, with 5 atomic layers. The lowest 2 are held at the bulk's places. Its lattice constants are r²SCAN+rVV10's. This five-layer slab takes a (1×2) distortion of up to 0.5 Å, which is calculated and not a measured one, and an adsorbate can change it. So a structure in which the slab's atoms have moved far can count some of that gain as binding. The clean slab was relaxed in each semilocal method, also from one random shake, which found nothing lower by over 0.02 eV.", "method": {"r²SCAN+rVV10": "Plane-wave PAW in the DFT code, with a cutoff of 510 eV (the middle of a smooth one), 3 × 3 k-points centred on Γ, Gaussian smearing of 0.15 eV extrapolated to zero, and a dipole correction. Sites and saddles were run without spin, unless a test of each found a lower magnetic state. Each site and saddle is converged to 0.03 eV/Å on DFT's own forces, and each saddle's DFT curvature along its path is negative or nearly zero, unless a doubt says otherwise. Forces had an SCF tolerance of 1e-6 eV an atom, which is looser than the default. Each energy had the default, and the program's search for lower electronic states.", "rev-vdW-DF2": "Converged in the same way in the same cell, with a cutoff of 420 eV. Its points began at r²SCAN+rVV10's, and it had no search of its own for other sites or paths.", "RPBE": "Converged in the same way in the same cell, with a cutoff of 420 eV. Its points began at r²SCAN+rVV10's, and it had no search of its own for other sites or paths.", "search": "The learned potential PET-OMat-S v1.0.0 and then PET-OMAD-S v1.0.0, corrected to this case's 56 r²SCAN+rVV10 points, proposed the structures. From 25 unlike places it found 3 sites and traced 5 paths between sites. Exchange with the surface's atoms isn't covered. Every energy here is DFT's, but which sites a saddle joins, and the stability of each point in other directions, rest on that corrected potential.", "left_out": "The energies have no zero-point or thermal part, and no spin–orbit coupling. The cell is neutral, and the surface has no defects but those named."}, "known_errors": ["Against 87 measured barriers on flat faces, mostly of metals, r²SCAN+rVV10's median error is 26% (0.08 eV), more often too high than too low, which misses our mark of 20%. Between cases that share an adatom or a substrate and differ by over 0.1 eV, it has the right order in 169 of 186 pairs, with a mean error of 47% of the mean difference. The measurements have errors too, and those of different laboratories sometimes differ severalfold. Only 9 of them aren't on metals (Ge(001), Si(001), TiO2(110), graphene), and there the median error is 31% (0.09 eV), or 26% in PBEsol.", "Against 26 measured adsorption energies of metal atoms, nearly all on metals, r²SCAN+rVV10's median error is 26% (0.53 eV; always guessing the measured median gives 15%), and it binds too strongly in 21. That misses our mark of 10%.", "A harder search from other starts, begun on another potential, was made for 19 random cases of this sort (4 slower ones, on the less symmetric faces above all, had not ended, and may do worse). It changed 1 of 18 barriers by over 0.03 eV (+0.12 eV), and 3 more had a value in only one of the searches. Rearranged structures are only met by chance, and it met one over 0.1 eV below the usual search's lowest in 4 of those cases. In one its lowest site was 0.1 eV (3%) lower.", "Thicker or wider slabs of this sort weren't tried with an adatom."], "meanings": "An adsorption energy is from the clean slab and the free atom, and is negative where the atom binds. A barrier for hopping is the highest saddle on the lowest route that was found from the adatom's lowest site to a copy of it, less that site's energy. A structure counts as rearranged, and not as a site, if an atom of the slab has left its place, or if the adatom lies over 2 Å below where it would touch the slab from above (by covalent radii).", "doubts": ["Some of these results are doubtful; see the notes after them."], "energies_eV": {"barrier for hopping, in the easiest direction": {"r²SCAN+rVV10": 0.724, "rev-vdW-DF2": 0.619, "RPBE": 0.589}, "barrier for hopping, in any other direction": {"r²SCAN+rVV10": 0.821, "rev-vdW-DF2": 0.673, "RPBE": 0.697}, "adsorption energy": {"r²SCAN+rVV10": -4.389, "rev-vdW-DF2": -4.188, "RPBE": -3.61}}, "agreement_between_methods": ["The barrier for hopping spans 0.135 eV among these 3 methods, or 21% of their mean size.", "The adsorption energy spans 0.779 eV among these 3 methods, or 19% of their mean size.", "They agree on the sign of each energy that more than one of them gives."], "rates_per_second": {"about": "At 25, 100, 250 and 400 °C, for crossing one copy of that saddle from the site that its barrier counts from, by transition-state theory with no tunnelling or recrossing. Every method takes r²SCAN+rVV10's prefactors, which treat the adatom alone, on a held slab, as a quantum harmonic oscillator. The prefactors haven't been checked against measurements, and an error of 0.1 eV in a barrier changes a rate 49-fold at 25 °C and 5.6-fold at 400 °C.", "hopping, in the easiest direction": {"prefactor": "2.5e12, 2.5e12, 2.5e12, 2.5e12 (from vibrations of 2.7, 3.1 and 3.5 THz at the site, and 3.3 and 3.5 THz across the saddle)", "r²SCAN+rVV10": "1.4e0, 4.1e2, 2.6e5, 9.4e6", "rev-vdW-DF2": "8.6e1, 1.1e4, 2.7e6, 5.8e7", "RPBE": "2.8e2, 2.8e4, 5.3e6, 9.7e7", "fastest_over_slowest": "1.9e2, 67, 20, 10"}, "hopping, in any other direction": {"prefactor": "2.5e12, 2.5e12, 2.5e12, 2.5e12 (from vibrations of 2.7, 3.1 and 3.5 THz at the site, and 2.5 and 4.5 THz across the saddle)", "r²SCAN+rVV10": "3.4e-2, 2.1e1, 3.1e4, 1.8e6", "rev-vdW-DF2": "1.1e1, 2.1e3, 8.3e5, 2.3e7", "RPBE": "4.2e0, 9.8e2, 4.9e5, 1.5e7", "fastest_over_slowest": "3.2e2, 1.0e2, 27, 13"}}, "routes_in_r²SCAN+rVV10": {"barrier for hopping, in the easiest direction": "On the corrected potential the route has 2 moves, of 3.0 and 3.0 Å, and advances by (5.1, 0.0) Å.", "barrier for hopping, in any other direction": "On the corrected potential the route has 6 moves, of 3.0, 3.3, 2.0, 3.0, 2.0 and 3.3 Å, and advances by (5.1, 11.1) Å."}, "sites_and_saddles_in_r²SCAN+rVV10": {"lowest site": {"nearest_neighbours_A": "1 Ni at 2.60, 1 Si at 2.62, 1 Si at 2.71, 1 Ni at 3.07", "height_over_the_clean_slab's_outermost_atom_A": 1.39, "most_displaced_atom_of_the_slab": "Si, by 0.92 Å, with its neighbours 1 Ni at 2.24, 1 Ni at 2.33, 1 Si at 2.45, 1 Ni at 2.47, 1 Ni at 2.48, 1 Sn at 2.62 Å", "adatom's_Bader_charge_e": 0.4, "adatom's_Hirshfeld_moment_muB": 0.0, "change_in_the_work_function_eV": -0.19, "atoms_around_the_adatom_A": "Sn 0.00 0.00 0.00; Ni 1.07 1.95 -1.35; Si 0.25 -2.27 -1.29; Si -2.32 0.50 -1.30; Ni 1.18 -0.52 -2.79; Si -0.45 1.15 -2.86; Si 2.81 0.57 -1.35; Ni -1.33 -1.10 -2.79; Ni -1.45 2.77 -1.49"}, "saddle of the hop in the easiest direction": {"energy_over_the_lowest_site_eV": 0.724, "nearest_neighbours_A": "1 Si at 2.56, 1 Si at 2.62, 1 Ni at 3.16", "height_over_the_clean_slab's_outermost_atom_A": 1.75, "most_displaced_atom_of_the_slab": "Si, by 0.89 Å", "adatom's_Bader_charge_e": 0.34, "adatom's_Hirshfeld_moment_muB": 0.0, "change_in_the_work_function_eV": -0.19, "adatom's_rough_share_of_the_motion_along_the_path": 0.91, "atoms_around_the_adatom_A": "Sn 0.00 0.00 0.00; Si 1.28 1.36 -1.75; Si -1.40 -1.43 -1.70; Ni -0.39 0.24 -3.13; Ni -0.51 2.71 -1.78; Si 0.49 -1.99 -3.22; Ni 2.15 -0.36 -3.17; Ni 2.01 -2.82 -1.79; Ni -0.50 -3.63 -1.87"}, "saddle of the hop in another direction": {"energy_over_the_lowest_site_eV": 0.821, "nearest_neighbours_A": "1 Ni at 2.50, 1 Si at 2.58", "height_over_the_clean_slab's_outermost_atom_A": 2.13, "most_displaced_atom_of_the_slab": "Ni, by 0.88 Å", "adatom's_Bader_charge_e": 0.39, "adatom's_Hirshfeld_moment_muB": 0.0, "change_in_the_work_function_eV": -0.18, "adatom's_rough_share_of_the_motion_along_the_path": 0.98, "atoms_around_the_adatom_A": "Sn 0.00 0.00 0.00; Ni 0.35 1.03 -2.25; Si -0.59 -1.51 -2.00; Ni -2.18 0.15 -2.14; Ni 2.78 0.17 -2.15; Si 1.27 -0.72 -3.57; Si 2.15 2.44 -2.19; Si -0.40 3.49 -2.18"}, "other site 1": {"energy_over_the_lowest_site_eV": 0.801, "nearest_neighbours_A": "1 Ni at 2.54, 1 Si at 2.62, 1 Ni at 2.70", "height_over_the_clean_slab's_outermost_atom_A": 2.13, "most_displaced_atom_of_the_slab": "Ni, by 0.86 Å", "adatom's_Bader_charge_e": 0.41, "adatom's_Hirshfeld_moment_muB": 0.0, "change_in_the_work_function_eV": -0.15, "atoms_around_the_adatom_A": "Sn 0.00 0.00 0.00; Ni 0.97 0.74 -2.23; Si 0.06 -1.72 -1.97; Ni -1.59 -0.13 -2.18; Si -2.36 2.10 -2.14; Si 0.24 3.21 -2.16; Si -0.61 0.87 -3.86; Ni 3.43 -0.12 -2.18; Si 2.79 2.14 -2.18; Si 1.89 -0.99 -3.57"}}, "clean_surface": {"work_function_eV": {"r²SCAN+rVV10": 4.83, "rev-vdW-DF2": 4.97, "RPBE": 4.65}, "top_layer's_d_band_centre_from_the_Fermi_level_eV": {"r²SCAN+rVV10": {"Ni": -1.93}}}, "free_atom": {"moment_muB": {"r²SCAN+rVV10": 2.0, "rev-vdW-DF2": 2.0, "RPBE": 2.0}, "has_fractional_occupations_in": ["rev-vdW-DF2"]}, "notes_on_the_results": {"doubts": ["At the lowest site an atom far from the adatom has moved by 0.9 Å, so its energy probably depends on the cell's size.", "At the saddle of the hop in the easiest direction an atom far from the adatom has moved by 0.9 Å, so its energy probably depends on the cell's size.", "At the saddle of the hop in another direction an atom far from the adatom has moved by 0.8 Å, so its energy probably depends on the cell's size.", "At the other site 1 an atom far from the adatom has moved by 0.8 Å, so its energy probably depends on the cell's size."]}, "run_times": ["r²SCAN+rVV10 relaxation of a clean slab (80 atoms): 416 s on 16 vCPUs (AMD EPYC).", "search for sites and paths on the learned potential PET-OMat-S v1.0.0 (81 atoms): 572 s on 8 vCPUs (Intel Xeon).", "r²SCAN+rVV10 single points that steer the search in the DFT code, 9 runs (81 atoms): 58 to 323 s each on 16 vCPUs (AMD EPYC, AMD EPYC 9755, Intel Xeon, Intel Xeon 6975P-C, Intel Xeon Platinum 8488C).", "search for sites and paths on the learned potential PET-OMAD-S v1.0.0, corrected to the DFT points so far, 4 runs (81 atoms): 172 to 389 s each on 8 vCPUs (AMD EPYC, Intel Xeon).", "r²SCAN+rVV10 points that settle a minimum, and its search for lower states, in the DFT code, 3 runs (81 atoms): 387 to 645 s each on 16 vCPUs (AMD EPYC).", "r²SCAN+rVV10 points that settle a saddle, and its search for lower states, in the DFT code, 4 runs (81 atoms): 511 to 1,663 s each on 16 vCPUs (AMD EPYC, Intel Xeon).", "r²SCAN+rVV10 single point of a clean slab, with the search for lower states, in the DFT code (80 atoms): 361 s on 16 vCPUs (AMD EPYC).", "r²SCAN+rVV10 states of a free atom in the DFT code (1 atoms): 259 s on 8 vCPUs (AMD EPYC).", "r²SCAN+rVV10 single points for the adatom's vibrations in the DFT code, 3 runs (81 atoms): 397 to 449 s each on 16 vCPUs (AMD EPYC 9755).", "rev-vdW-DF2 relaxation of a clean slab, 2 runs (80 atoms): 69 to 359 s each on 16 vCPUs (AMD EPYC).", "rev-vdW-DF2 single point of a clean slab, with the search for lower states, in the DFT code (80 atoms): 268 s on 16 vCPUs (AMD EPYC).", "rev-vdW-DF2 states of a free atom in the DFT code (1 atoms): 54 s on 8 vCPUs (AMD EPYC).", "rev-vdW-DF2 points that settle a minimum, and its search for lower states, in the DFT code (81 atoms): 388 s on 16 vCPUs (Intel Xeon).", "rev-vdW-DF2 points that settle a saddle, and its search for lower states, in the DFT code, 3 runs (81 atoms): 302 to 755 s each on 16 vCPUs (AMD EPYC, Intel Xeon).", "RPBE relaxation of a clean slab, 2 runs (80 atoms): 72 to 284 s each on 16 vCPUs (AMD EPYC).", "RPBE single point of a clean slab, with the search for lower states, in the DFT code (80 atoms): 242 s on 16 vCPUs (AMD EPYC).", "RPBE states of a free atom in the DFT code (1 atoms): 39 s on 8 vCPUs (AMD EPYC).", "RPBE points that settle a minimum, and its search for lower states, in the DFT code (81 atoms): 201 s on 16 vCPUs (AMD EPYC).", "RPBE points that settle a saddle, and its search for lower states, in the DFT code, 3 runs (81 atoms): 219 to 834 s each on 16 vCPUs (AMD EPYC)."]}